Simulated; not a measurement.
{"series": "Competing phases: rutile TiO₂ with 1 M for Ti and 1 interstitial H in 8 formula units, in the lowest arrangement found, stress-free", "what_changes": "M", "about": "These values are gathered from the members' own records, and the series may have further members that aren't given here. A pair of members is compared in the methods that have both. The methods disagree on it if two put it in opposite orders, each by more than any stated margin, and it's otherwise too close to tell if one is within that margin. Signs are counted likewise. A percentage is null where the mean size is within the margin. Agreement between methods doesn't show that they're right.", "quantities": [{"quantity": "the anatase phase's energy over the rutile one's, in meV per formula unit", "methods_and_checks": ["DFT in VASP at 0 K, in small ordered cells, from structures that the learned potential PET-MAD proposed. Each functional has its own relaxations, but for HSE06, which is on the r²SCAN+rVV10 structures. Of the checks against measurements that bear on such cells, r²SCAN+rVV10 passed none and missed 1, as the members' records say. A doped cell is one arrangement in one shape of cell, either of which can decide the sign of a change. Every method here puts undoped anatase, brookite and α-PbO₂-type TiO₂ below rutile, though all three are measured to lie above it."], "members": [{"member": "Al", "r²SCAN+rVV10": 19.9, "PBEsol": -31.1, "LDA": -3.0, "HSE06": -58.6}, {"member": "B", "r²SCAN+rVV10": 38.0, "PBEsol": -13.5, "LDA": 11.6, "HSE06": -33.8}, {"member": "Bi", "r²SCAN+rVV10": -6.1, "PBEsol": -47.5, "LDA": -35.1, "HSE06": -75.0}, {"member": "Dy", "r²SCAN+rVV10": 2.2, "PBEsol": -48.0, "LDA": -26.8, "HSE06": -77.4}, {"member": "Er", "r²SCAN+rVV10": 9.8, "PBEsol": -42.2, "LDA": -18.4, "HSE06": -72.9}, {"member": "Ga", "r²SCAN+rVV10": 36.1, "PBEsol": -18.8, "LDA": 8.4, "HSE06": -42.9}, {"member": "Gd", "r²SCAN+rVV10": -6.4, "PBEsol": -54.2, "LDA": -35.4, "HSE06": -82.3}, {"member": "In", "r²SCAN+rVV10": 46.7, "PBEsol": -11.3, "LDA": 17.3, "HSE06": -35.4}, {"member": "La", "note": "The rutile cell is partly rebuilt, since its framework has 1 bond that the ideal phase lacks.", "r²SCAN+rVV10": -33.6, "PBEsol": -58.0, "LDA": -69.2, "HSE06": -57.1}, {"member": "Lu", "r²SCAN+rVV10": 18.8, "PBEsol": -34.9, "LDA": -8.7, "HSE06": -64.5}, {"member": "Nd", "note": "The rutile cell is partly rebuilt, since its framework has 1 bond that the ideal phase lacks. ", "r²SCAN+rVV10": -26.7, "PBEsol": -62.2, "LDA": -57.4, "HSE06": -81.8}, {"member": "Sc", "r²SCAN+rVV10": 23.3, "PBEsol": -31.8, "LDA": -5.1, "HSE06": -54.8}, {"member": "Y", "r²SCAN+rVV10": 4.8, "PBEsol": -45.5, "LDA": -23.9, "HSE06": -73.6}], "agreement": {"margin": 1.5, "all methods": {"on_each_member's_sign": {"agree": 4, "disagree": 9}, "on_each_pair's_order": {"agree": 62, "disagree": 10, "too_close_to_tell": 6}}, "PBEsol against r²SCAN+rVV10": {"on_each_member's_sign": {"agree": 4, "disagree": 9}, "on_each_pair's_order": {"agree": 73, "disagree": 1, "too_close_to_tell": 4}, "mean_difference": -48.1, "mean_absolute_difference_as_percent_of_the_mean_size": 229.7, "mean_absolute_difference_in_changes_between_members_as_percent_of_their_mean_size": 33.8}, "LDA against r²SCAN+rVV10": {"on_each_member's_sign": {"agree": 7, "disagree": 6}, "on_each_pair's_order": {"agree": 75, "disagree": 1, "too_close_to_tell": 2}, "mean_difference": -28.7, "mean_absolute_difference_as_percent_of_the_mean_size": 136.7, "mean_absolute_difference_in_changes_between_members_as_percent_of_their_mean_size": 10.0}, "HSE06 against r²SCAN+rVV10": {"on_each_member's_sign": {"agree": 4, "disagree": 9}, "on_each_pair's_order": {"agree": 63, "disagree": 9, "too_close_to_tell": 6}, "mean_difference": -72.1, "mean_absolute_difference_as_percent_of_the_mean_size": 343.9, "mean_absolute_difference_in_changes_between_members_as_percent_of_their_mean_size": 52.1}}}]}